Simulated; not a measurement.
{"formula": "LaNiZnN", "space_group": "P4/nmm", "property": "orbital make-up of the electronic states", "method": {"name": "r²SCAN, with Löwdin's projections of the states", "program": "our DFT code", "known_error": "In our tests on 61 crystals, our DFT code and VASP agreed within 0.05 eV on a centre and 1 point on a share nine times in ten, but another choice of orbitals often changes a share by 10 to 60% of itself, and typically moves a centre by 0.1 eV, or by 0.3 for an early metal's d and 0.7 for a metal's p."}, "notes": ["Our DFT code projects the states on free atoms' orbitals, made orthogonal by Löwdin's method, and our own script averages over energy, so counts and shares are approximate.", "A shell's centre is the mean energy of the middle 80% of its filled states, over all its element's atoms, and its marks are the means around their 10% and 90% points. Its count includes its share of the bonds, so a formally empty shell has one too.", "What a shell has below the lowest energy that is counted, as in the 2s bands of N, O and F, is left out, so its count can be short.", "In our tests against measurement (in arXiv:1505.05245 and arXiv:2007.11150), r²SCAN put the d states of Zn and Cd 1.6 to 3.2 eV too high.", "Energies are from the Fermi level, and states are counted down to −12 eV, or −17 for Zn 3d. A shell may have gaps between its marks, so its centre is a mean and needn't be a level. Weight in a distant band can pull a mark far out, and the centre too.", "Densities of states are of both spins, and are converged to about 5%, except beside narrow peaks and in dips. Those at the Fermi level are averaged over about 0.1 eV, so beside a steep edge they take in its tail.", "The rest of the states lies in shells that aren't named, such as most elements' outer s, or in no orbital, as between the atoms. Most metals' empty p shells aren't projected on, so their neighbours' counts and shares take in part of that weight.", "The d shell of La is wide enough to take in part of the neighbours' states, so its weight in the filled states and at the Fermi level can be too high.", "The f shell of La is empty in the free atom, so its count is mixed in from other states, and its weight in the filled states and at the Fermi level depends much on the projection."], "values": {"filled_shells": {"La 5d": {"electrons_per_atom": 1.7, "centre_eV": -2.68, "lower_mark_eV": -4.7, "upper_mark_eV": -0.8}, "La 4f": {"electrons_per_atom": 0.2, "centre_eV": -2.22, "lower_mark_eV": -4.0, "upper_mark_eV": -0.7}, "Ni 3d": {"electrons_per_atom": 8.9, "centre_eV": -1.9, "lower_mark_eV": -3.7, "upper_mark_eV": -0.9}, "Zn 3d": {"electrons_per_atom": 10.0, "centre_eV": -7.29, "lower_mark_eV": -7.7, "upper_mark_eV": -6.9}, "N 2p": {"electrons_per_atom": 4.0, "centre_eV": -3.17, "lower_mark_eV": -4.2, "upper_mark_eV": -1.0}}, "states_at_the_fermi_level_per_eV_per_atom": 0.2, "mean_states_per_eV_per_atom_in_ranges_from_the_fermi_level": {"−1.5 to 0 eV": 0.98, "−0.3 to 0 eV": 0.21, "0 to 0.3 eV": 0.23, "0 to 1.5 eV": 0.4}, "shares_at_the_fermi_level_percent": {"Ni 3d": 33, "La 5d": 20, "N 2p": 11, "La 4f": 3, "Zn 3d": 1, "the rest": 32}, "states_at_the_fermi_level_per_eV_per_atom_of_its_element": {"La 5d": 0.16, "La 4f": 0.027, "Ni 3d": 0.27, "Zn 3d": 0.007, "N 2p": 0.088}}, "structure": {"origin_choice": 2, "cell": {"a": 3.851, "c": 8.695}, "sites": [["La", "2c", 0.25, 0.25, 0.3504], ["Ni", "2c", 0.25, 0.25, 0.8329], ["Zn", "2a", 0.75, 0.25, 0], ["N", "2c", 0.25, 0.25, 0.6257]], "relaxed_in": "r²SCAN", "starting_structure": "a calculated one from the Alexandria database"}, "ground_state": {"method": "r²SCAN", "program": "our DFT code", "energy_above_hull_meV_per_atom": 62, "magnetic_order": "none"}, "notes_on_the_results": {"notes": ["Within 1.5 eV of the Fermi level the density of states, per eV and atom and averaged over about 0.1 eV, is highest (2.14) at −1.35 eV. It stays above half of that from −1.53 to −0.78 eV, which reaches beyond those 1.5 eV. Within 1.5 eV of the Fermi level it is lowest (0.20) at −0.05 eV."]}, "run_times": {"this_property": ["Our DFT code, r²SCAN single point with density of states (8 atoms, 324 k-points, 2,312-point k-mesh for the density of states): 12 s on 16 vCPUs (AMD EPYC)."]}}